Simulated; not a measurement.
{"material": "amorphous Zr₂₉Y₂₇Cu₂₂Ti₂₂", "nominal_atomic_percent": {"Cu": 22.0, "Ti": 22.0, "Y": 27.0, "Zr": 29.0}, "how_its_cells_were_made": "The learned potential PET-MAD-S 1.6 cooled 6 melts of about 100 atoms (starting temperature 1700 to 2000 K) at 13 to 16 K/ps, with its pressure corrected to DFT's, to 45% of their starting temperature, and then to 300 K in a few ps. VASP, in r²SCAN at one k-point, without spin, then relaxed each glass's atoms and volume at 0 K. So fast a quench leaves more disorder than a real glass has, and the composition may really crystallise or unmix.", "cells": 6, "density": {"method": "The volume that VASP's r²SCAN gave after the learned potential's quench.", "known_error": "Against 31 measured amorphous metals it was 3% high on average, and its root-mean-square error in a change was 9%.", "g_per_cm3": 5.72}, "resistivity": {"method": "Calculated by the Kubo–Greenwood formula, in r²SCAN without spin, by our plane-wave PAW DFT code, at 500 eV on a shifted 3×3×3 mesh. The formula's delta function is broadened to a half-width of 0.1 eV at 1/e of its height. The cells' conductivities are averaged over the axes and then over the cells. The structure is VASP's relaxed one, with no thermal motion, so the temperature enters only by the Fermi function. Spin–orbit coupling, localisation beyond the cell, and a real sample's impurities, voids and surfaces are left out.", "known_error": "It narrowly missed our bar on 93 measured amorphous metals with under 40% of Mn, Fe and Co. It was about 10% low on average, and the root-mean-square error of the logarithm was 26% (32% among films), against 53% for one constant. By a split made afterwards, the 71 that are based on transition metals give 21% against 28%, with 83% of clearly different pairs in the right order, where our bar is 85%. All ten that measure over 300 µΩ cm came out at 0.4 to 0.7 of that. Only one of the 93 held nitrogen, and none was a boride or phosphide of an early transition metal.", "numerical_tests": "In tests on other cells, a 4×4×4 mesh moved seven resistivities by −2 to +7%. In PBEsol, 200 atoms moved three glasses' by about 1%, and raised a better conductor's by 19%. Our own sum on VASP's matrix elements agreed within 3% in three cells, in r²SCAN and PBEsol.", "cautions": ["Some of these results are doubtful; see the notes after them."], "at_300_k_microohm_cm": 203.0, "its_standard_error_over_the_cells": 4.0, "by_cell_microohm_cm": {"1": 206.0, "2": 186.0, "3": 204.0, "4": 202.0, "5": 206.0, "6": 215.0}, "at_other_broadenings_microohm_cm": {"0.05 eV": 207.0, "0.2 eV": 193.0, "0.4 eV": 180.0}, "notes_on_the_results": {"cautions": ["In cells 1 and 3, the program found no broadening at which the conductivity is level at 300 K.", "The ten checked alloys that were calculated at over 200 µΩ cm came out at 0.5 to 1.4 of their measured values, and mostly too low."]}}, "thermal_conductivity": {"method": "The electrons' part is from the same Kubo–Greenwood sums, in r²SCAN without spin, by our plane-wave PAW DFT code. The vibrations' part is by the harmonic theory of Allen and Feldman, in r²SCAN without spin, by our plane-wave PAW DFT code. That relaxed the atoms of cells 1 and 2 again, and found the force constants by perturbation theory, at 500 eV and Γ with the levels smeared by 0.2 eV. They were interpolated to 4×4×4 wavevectors, and the theory's delta function was given a standard deviation of 0.43 to 0.45 meV. The structure is frozen at every temperature. Anharmonicity and the long free paths of sound waves are left out.", "known_error": "It failed our check on 17 totals from laboratories, with a root-mean-square error of the logarithm of 44%, against 42% for a guess from one resistivity for all. Without one paper's three Fe–Sn films, whose values are indirect, those are 27 and 39%. By a split made afterwards, the seven non-magnetic ones, all bulk glasses of Zr or Pd, give 9 and 15%, but are too few to judge by. The electrons' part has the resistivity's error. In five non-magnetic glasses the vibrations' part was 0.4 to 0.8 of what the measured total leaves after the Wiedemann–Franz law. Only room temperature was compared.", "total_at_300_k_w_per_m_k": 4.18, "electrons_part_at_300_k_w_per_m_k": 3.66, "their_lorenz_number_v2_per_k2": 2.47e-08, "vibrations_part_at_300_k_w_per_m_k": 0.51, "total_by_temperature_w_per_m_k": {"100 K": 1.63, "150 K": 2.29, "200 K": 2.92, "250 K": 3.55, "300 K": 4.18, "400 K": 5.45, "500 K": 6.75, "600 K": 8.08}}, "thermopower": {"method": "The same Kubo–Greenwood sums, in r²SCAN without spin, by our plane-wave PAW DFT code.", "known_error": "It isn't converged in the mesh or the broadening, and halving or doubling that flipped its sign in about a third of 270 alloys. In three papers' nine glasses, eight of them based on Ca or Ga, its sign was right, and its root-mean-square error was 4 µV/K, against 6 for guessing zero. It didn't follow their changes with composition.", "at_300_k_microvolt_per_k": 2.5, "its_standard_error_over_the_cells": 1.0, "at_other_broadenings_microvolt_per_k": {"0.05 eV": 1.6, "0.2 eV": 1.2}}, "density_of_states": {"method": "Our sums over the same levels, in r²SCAN without spin, by our plane-wave PAW DFT code, each broadened by exp(−x²/s²) with s = 0.15 eV, and counting both spins.", "known_error": "It wasn't checked against measurements. A measured Sommerfeld coefficient is larger than the bare one, by the electrons' coupling to vibrations and spins.", "at_the_fermi_level_per_ev_and_atom": 1.1, "bare_sommerfeld_coefficient_mj_per_k2_and_mole_of_atoms": 2.5, "by_depth_below_the_fermi_level_per_ev_and_atom": {"0.5 eV": 1.25, "1 eV": 1.1, "1.5 eV": 0.83, "2 eV": 0.76, "2.5 eV": 0.57, "3 eV": 1.25, "3.5 eV": 2.54, "4 eV": 1.02, "4.5 eV": 0.24, "5 eV": 0.14, "5.5 eV": 0.13, "6 eV": 0.08, "6.5 eV": 0.03, "7 eV": 0.0, "7.5 eV": 0.0, "8 eV": 0.0}}, "thermodynamics": {"method": "Our harmonic sums over the modes of cells 1 and 2, in r²SCAN without spin, by our plane-wave PAW DFT code, at constant volume and with no part for electrons or spins.", "known_error": "They weren't checked against measurements. They leave out anharmonicity, expansion, the glass transition and the configurational entropy.", "heat_capacity_j_per_g_k": {"100 K": 0.241, "150 K": 0.285, "200 K": 0.304, "250 K": 0.314, "300 K": 0.319, "400 K": 0.325, "500 K": 0.328, "600 K": 0.329}, "vibrational_entropy_at_300_k_j_per_k_and_mole_of_atoms": 39.0, "zero_point_energy_mev_per_atom": 25.2}, "run_times": ["r²SCAN ground state and Kubo–Greenwood sums in our DFT code, 6 runs (99 to 101 atoms): 431 to 486 s each on 16 vCPUs (AMD EPYC).", "r²SCAN relaxation, perturbation theory and Allen–Feldman sums in our DFT code, 2 runs (99 to 101 atoms): 4,455 to 4,623 s each on 16 vCPUs (AMD EPYC)."]}